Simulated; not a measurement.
{"formula": "ZrO2", "space_group": "P4_2/nmc", "property": "point defect", "of": {"defect": "O vacancy"}, "method": {"name": "HSE06 supercell at one k-point, with the atoms relaxed from where r²SCAN left them after a search in PBEsol, and corrected for its size, with r²SCAN's changes of energy in a larger supercell of 144 atoms", "program": "VASP 6.6.1, with our DFT code for the band gap and the permittivities, and pydefect 0.10.1 for the correction", "known_error": "Seven anion vacancies' levels were 0.5 eV from measured ones on average; those tests had no larger supercell and no relaxation in the hybrid."}, "notes": ["Charges from +2 to 0 were calculated, in a supercell of 60 atoms whose images lie 9.6 Å apart. There, at one mean-value k-point, away from Γ, VASP relaxed six defect structures with PBEsol, and then, with r²SCAN, the best at each charge that the defect held. A relaxation stops, often at its first step in the second functional, once it is predicted to gain under 4 meV more in the first or 8 meV in the second, and that gain is counted. One that runs out of steps may have up to 50 meV left. The size correction (after Kumagai and Oba) uses a static permittivity of 18 to 75 by axis.", "The remaining notes are on the crystal's structure and ground state.", "The gap in r²SCAN is typically 20 to 30% too narrow, by our tests."], "caution": "Some of these results are doubtful; see the notes after them.", "structure": {"origin_choice": 2, "cell": {"a": 3.601, "c": 5.228}, "sites": [["Zr", "2a", 0.75, 0.25, 0.75], ["O", "4d", 0.25, 0.25, 0.0532]], "relaxed_in": "r²SCAN", "starting_structure": "a calculated one from the Materials Project"}, "values": {"host_band_gap_eV": 5.72, "stable_charges": [2, 0], "further_charges_may_be_stable": true, "transition_levels": [{"charges": "+2/0", "above_valence_band_eV": 4.53, "below_conduction_band_eV": 1.18}]}, "ground_state": {"method": "r²SCAN", "program": "our DFT code", "energy_above_hull_meV_per_atom": 27, "magnetic_order": "none"}, "notes_on_the_results": {"notes": ["VASP then relaxed the perfect cell and three of the defect's structures in HSE06, on the same lattice. The perfect cell's atoms hardly moved. The valence-band top is the perfect cell's highest level, moved by r²SCAN's step from its k-point to the true top. The gap of 5.72 eV is HSE06's by our DFT code on r²SCAN's structure, plus the 0.01 eV by which relaxing widened it at the cell's k-point.", "With r²SCAN, VASP also relaxed the states that are stable or nearly so in a larger supercell, of 144 atoms whose images lie 12.7 Å apart, and corrected them likewise. That changed their energies by −0.14 eV at +2, −0.05 eV at +1 and −0.05 eV at 0. HSE06 wasn't run in that cell, and its energies at those charges are given the same changes.", "As the Fermi level rises through the gap, the defect's charge goes from +2 to 0. (+2/0) lies 4.53 eV above the valence-band top and 1.18 eV below the conduction-band bottom. It takes more than one electron at once (negative U), and there the charge +1 lies 0.11 eV higher. No negative state was found to be stable in the gap.", "Counting from the valence-band top, the study from r²SCAN's energies, in HSE06's gap of 5.71 eV on r²SCAN's structure, has (+2/0) at 4.48 eV.", "At a charge of +2, its 4 nearest Zr (at first 2.07 to 2.40 Å away) move about 0.2 Å outwards. At a charge of 0, its 4 nearest Zr (at first 2.07 to 2.40 Å away) move about 0.05 Å inwards.", "The defect's own relaxation in HSE06 gained 0.01 eV at +2, 0.00 eV at +1 and 0.01 eV at 0.", "The following capture's numbers are only for information, and aren't settled, since one of its two states isn't counted as stable. At a charge of 0 the defect can capture a hole from the valence-band top, which frees 4.42 eV. The atoms then move, by 3.1 amu^½ Å in mass-weighted distance, and give 1.22 eV to phonons, so the emission peaks at 3.20 eV. Of that relaxation, 0.40 eV is the correction for the cell's size, mostly for the ions' polarisation beyond it. The motion and its forces are only those within the cell. By the forces that set off that motion, the phonons' mean energy is 50 meV, and so the Huang–Rhys factor is 24. That makes the band 0.58 eV wide at half its height in the cold, and 0.68 eV at 300 K. The two states' parabolas cross 2.1 eV up, which is the classical barrier to capture without light. Any error in HSE06's gap passes into these energies. This capture is at the level (+1/0), 4.42 eV above the valence-band top and 1.29 eV below the conduction-band bottom. That isn't among the levels above, since the state at a charge of +1 misses being stable by 0.11 eV where it comes nearest. In that state, with one unpaired electron and 63% of the atoms' spin on two Zr, its 4 nearest Zr (at first 2.07 to 2.40 Å away) move about 0.1 Å outwards.", "No run was made at a negative charge, since the search stops where PBEsol shows no level of the defect's own for more electrons, so such a state isn't ruled out.", "HSE06 often makes so wide a gap too narrow, by a few tenths of an eV or, in the widest, by over 2 eV, so levels may lie further from one edge or both than is given, and one just inside the true gap may be missed.", "The remaining notes are on the crystal's structure and ground state.", "The crystal lies 27 meV per atom above another structure of this formula, a measured one (COD 2300296) in space group P2_1/c."]}, "run_times": {"this_property": ["Our DFT code, r²SCAN single point (6 atoms, 150 k-points): 6 s on 4 vCPUs (Intel Xeon).", "Our DFT code, HSE06 single point with band energies (6 atoms, 72 k-points, bands at 4 k-points): 11 s on 16 vCPUs (AMD EPYC).", "Our DFT code, r²SCAN single point with band energies (6 atoms, 256 k-points, bands at 4 k-points): 9 s on 4 vCPUs (Intel Xeon).", "Our DFT code, r²SCAN DFPT Γ-point phonons, permittivity and Born charges with their ground state (6 atoms, 150 k-points, further k-points of its own for the field's response): 19 s on 4 vCPUs (AMD EPYC).", "pydefect, finite-size charge corrections, 12 runs: 2 to 3 s each on 4 vCPUs, summing to 28 s.", "Its runs, timed or not, include those on the perfect crystal, and the semilocal search for the defect's structures."]}}